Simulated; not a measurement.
{"formula": "SrNiN", "space_group": "Pnma", "property": "vacancy", "of": {"defect": "Sr vacancy", "site": ["Sr", "4c", 0.0082, 0.25, 0.0059], "charge": 0}, "method": {"name": "r²SCAN supercell, relaxed in a fixed cell", "program": "dft", "known_error": "In 25 pure metals the vacancy's energy was 0.3 eV from the measured one on average and up to 1.1 eV off; no alloy or metallic compound was checked, and of magnetic compounds only two oxides, whose O vacancies were 0.3 and 0.9 eV too high."}, "notes": ["It is in a ferrimagnetic supercell of 72 atoms that repeats every 10.4 Å.", "In the compound the chemical potential of Sr is at most its element's, and wherever it is lower, the vacancy costs less by as much.", "An element's sites are numbered in the order in which the structure lists them.", "The remaining notes are on the crystal's structure and ground state.", "r²SCAN can give a metal moments that are too large, or that the real one lacks, and can choose the wrong order."], "caution": "The crystal's structure or ground state is in some doubt; see the notes after the results.", "values": {"formation_energy_with_its_atom_put_in_its_element_eV": 3.26, "the_same_with_no_atom_moved_eV": 3.82, "element_as": "fcc Sr (space group Fm-3m, ferromagnetic in r²SCAN, unlike the real metal; the moments lower that metal by about 8 meV per Sr atom)", "change_of_net_moment_muB": -1.6}, "structure": {"cell": {"a": 9.071, "b": 13.212, "c": 5.215}, "sites": [["Sr", "4c", 0.0082, 0.25, 0.0059], ["Sr", "8d", 0.1676, 0.5867, 0.5227], ["Ni", "4a", 0, 0, 0], ["Ni", "8d", 0.1602, 0.1606, 0.5356], ["N", "4c", 0.2401, 0.25, 0.3086], ["N", "8d", 0.0801, 0.0776, 0.7647]], "relaxed_in": "r²SCAN", "starting_structure": "a calculated one from the Materials Project"}, "ground_state": {"method": "r²SCAN", "program": "dft", "energy_above_hull_meV_per_atom": 0, "magnetic_order": "ferrimagnetic", "kind_of_order_is_decided_in_this_method": false}, "notes_on_the_results": {"notes": ["Of the sites that DFT relaxed, the cheapest is Sr1.", "Relaxing moves the nearest atoms: 4 N by 0.08 to 0.19 Å outwards; 2 Ni by 0.05 Å inwards.", "A learned potential (PET-OMat) gave DFT its first guesses, and found no other low minimum by pushing the atoms around this vacancy. Also relaxed: another Sr1, 0.14 eV higher (its largest move is Sr's 0.21 Å); Sr2, 0.18 eV higher (its largest move is Sr's 0.23 Å); another Sr2, 0.21 eV higher (its largest move is Sr's 0.21 Å). Part of that comparison is only on the relaxation's coarser k-points.", "The remaining notes are on the crystal's structure and ground state.", "The magnetic order is undecided, since the lowest states are too close to rank with confidence.", "In its magnetic order, a distortion shifts atoms by up to 0.02 Å, which is averaged out in the structure that is given.", "The ground state's bands, in r²SCAN, touch or overlap only slightly, and that functional can close a real gap."]}, "run_times": {"this_property": ["The learned potential PET-OMat, relaxations of a supercell with a vacancy (71 atoms, 4 defect positions): 1.8 min on 16 vCPUs (AMD EPYC).", "r²SCAN relaxation in a fixed cell, 5 runs (18 k-points, spin-polarised): from 2.6 min (72 atoms, 5 steps) to 3.7 min (71 atoms, 5 steps) on 16 vCPUs (AMD EPYC), summing to 17 min.", "r²SCAN single point, 8 runs (spin-polarised): from 28 s (36 atoms, 36 k-points) to 11 min (71 atoms, 144 k-points) on 16 vCPUs (AMD EPYC), summing to 36 min.", "Together these used 15 vCPU-hours.", "Its runs, timed or not, include those on the perfect crystal, but not any shared ones behind its element's energy."]}}